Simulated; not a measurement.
{"formula": "GdYCBr2", "space_group": "P3m1", "property": "relaxed structure and formation energy", "method": {"name": "r²SCAN+rVV10", "program": "dft", "known_error": "On layered crystals in our tests, it missed measured formation enthalpies by 0.08 eV per atom and volumes by 1.9% on average. Its competing phases and elements may have used any of our builds. Put on one zero, their energies agreed within 0.13 meV per atom in nine of ten, but about one magnetic run in fifty ended in another state."}, "notes": ["A learned potential took the relaxation's first steps, and DFT finished it. No distortion of lower symmetry was looked for, except any that an order of spins or orbitals brings, so the crystal may be unstable against one.", "The hull is built from a list of measured and predicted phases of these elements, in the same method. Most of those were relaxed by a learned potential and then loosely by DFT, which in a few left the potential's cell as it was.", "In our tests the cohesive energies of 22 transition metals missed by 0.4 eV per atom on average, and a compound carries its elements' errors in proportion.", "A label such as Br1 counts that element's sites, in the structure's order.", "Our list of phases has no other structure of this formula, so none was compared.", "r²SCAN+rVV10 can choose the wrong magnetic order, or give one to a crystal that really has none."], "caution": "Some of these results are doubtful; see the notes after them.", "values": {"formation_energy_eV_per_atom": -1.507, "energy_above_hull_meV_per_atom": 8, "cohesive_energy_eV_per_atom": 5.37, "band_gap_eV": 0.82, "gap_is_direct": false, "least_direct_gap_eV": 0.9, "density_g_per_cm3": 5.77, "volume_Å3_per_atom": 24.04, "magnetic_order": "ferromagnetic", "kind_of_order_is_decided_in_this_method": false, "net_moment_μB_per_formula_unit": 7.0, "dimensions_of_bonding": 2, "is_polar": true, "nearest_neighbours_Å": {"Y–C": 2.55, "Gd–C": 2.56, "Y–Br": 2.89, "Gd–Br": 2.92}, "neighbours": {"Gd": "3 C at 2.56 Å, 3 Br at 2.92 Å and 3 Y at 3.46 Å [GdC₃Br₃ octahedron, angles 80 to 95°]", "Y": "3 C at 2.55 Å, 3 Br at 2.89 Å and 3 Gd at 3.46 Å [YC₃Br₃ octahedron, angles 81 to 95°]", "C": "3 Y at 2.55 Å and 3 Gd at 2.56 Å", "Br1": "3 Y at 2.89 Å", "Br2": "3 Gd at 2.92 Å"}, "shortest_distances_of_other_pairs_Å": {"Gd–Gd": 3.77, "Y–Y": 3.77}, "lowest_mixture_of_other_formulas": [{"formula": "Y2CBr2", "space_group": "P-3m1", "share_of_atoms": 0.5, "formation_energy_eV_per_atom": -1.557, "structure_is_by_analogy": true}, {"formula": "Gd4C2Br5", "space_group": "C2/m", "share_of_atoms": 0.275, "formation_energy_eV_per_atom": -1.585, "structure_is_by_analogy": true}, {"formula": "Gd4C2Br3", "space_group": "Pnma", "share_of_atoms": 0.225, "formation_energy_eV_per_atom": -1.338}], "energy_above_that_mixture_meV_per_atom": 8}, "structure": {"cell": {"a": 3.771, "c": 9.76}, "sites": [["Gd", "1a", 0, 0, 0], ["Y", "1b", "1/3", "2/3", 0.2758], ["C", "1c", "2/3", "1/3", 0.1389], ["Br", "1a", 0, 0, 0.4711], ["Br", "1b", "1/3", "2/3", 0.8002]], "relaxed_in": "r²SCAN+rVV10", "before_relaxation": {"source": "a calculated one from the Open Quantum Materials Database", "space_group": "P3m1", "cell": {"a": 3.788, "c": 10.605}, "sites": [["Gd", "1a", 0, 0, 0], ["Y", "1b", "1/3", "2/3", 0.255], ["C", "1c", "2/3", "1/3", 0.1283], ["Br", "1a", 0, 0, 0.4363], ["Br", "1b", "1/3", "2/3", 0.8151]]}}, "notes_on_the_results": {"notes": ["Through its 3 C and 3 Br, Gd shares edges with 6 Gd and 3 Y, and corners with 3 Y. Through its 3 C and 3 Br, Y shares edges with 3 Gd and 6 Y, and corners with 3 Gd.", "The strongest bonds, judged by their lengths, form layers, and the shortest contact between those is Br–Br at 3.88 Å.", "The formation energy is relative to ferromagnetic hcp Gd, hcp Y (ferromagnetic in r²SCAN+rVV10, unlike the real metal; the moments lower that metal by about 40 meV per Y atom), graphite and solid Br₂.", "The magnetic order is undecided, since the lowest states are too close to rank with confidence.", "The gap depends on the order: in r²SCAN+rVV10 and on the same k-points, another state, with opposed spins and no net moment, has a gap that is 0.06 eV wider.", "The band gap is indirect, from Γ to M. Both edges of the gap belong to the majority spin. The least direct gap within one spin lies at M.", "At its size, the gap in r²SCAN+rVV10 is typically 20 to 40% too narrow, by our tests, and can be under half the real one."]}, "run_times": {"relaxation_and_ground_state": ["The learned potential PET-OMat, first guess at the structure, which DFT may not use (5 atoms): 13 s on 4 vCPUs (AMD EPYC).", "r²SCAN+rVV10 single point, 6 runs (spin-polarised): from 8 s (5 atoms, 256 k-points, light settings) to 20 s (5 atoms, 400 k-points) on 4 vCPUs, summing to 84 s.", "r²SCAN+rVV10 single point, 5 runs (spin-polarised, light settings): from 6 s to 14 s (both of those: 10 atoms, 216 k-points) on 16 vCPUs (AMD EPYC), summing to 48 s.", "r²SCAN+rVV10 relaxation (5 atoms, 144 k-points, spin-polarised, 8 steps): 50 s on 4 vCPUs (Intel Xeon).", "r²SCAN+rVV10 relaxation, 5 runs (spin-polarised): from 5 s (5 atoms, 192 k-points, 4 steps) to 45 s (20 atoms, 144 k-points, 4 steps) on 16 vCPUs, summing to 87 s.", "r²SCAN+rVV10 single point with band energies (5 atoms, 576 k-points, bands at 139 k-points, spin-polarised): 10 s on 16 vCPUs (AMD EPYC).", "r²SCAN+rVV10 single point with band energies, 2 runs (5 atoms, 576 k-points, spin-polarised): 22 s (bands at 11 k-points) and 23 s (bands at 20 k-points) on 4 vCPUs (Intel Xeon).", "Together these used 51 vCPU-minutes."]}}